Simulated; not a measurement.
{"formula": "MgPd5P2", "space_group": "Immm", "property": "Bader charges", "method": {"name": "r²SCAN, with Bader's analysis of the density", "program": "our DFT code", "known_error": "In our tests on over 100 crystals, our DFT code's and VASP's mean charges of an element differed by 0.01 e in the median, and by about 0.3 e at most, in perchlorates, where our DFT code's match a calculation with all the electrons."}, "notes": ["A Bader charge is not an oxidation state: in a salt it's usually smaller, and in an alloy it also counts how the atoms share the space.", "Our own script averages the atoms' charges, and gives any maximum of the density on a bond between two like atoms of a non-metal or metalloid to those atoms.", "Electrons between the atoms, as in an electride, count as an atom's unless the density has a maximum there."], "values": {"mean_charges_e": {"Mg": 1.58, "Pd": -0.32, "P": 0.02}, "mean_basin_volumes_Å3": {"Mg": 6.6, "Pd": 18.6, "P": 13.4}}, "structure": {"cell": {"a": 3.774, "b": 5.968, "c": 11.204}, "sites": [["Mg", "2a", 0, 0, 0], ["Pd", "2d", 0.5, 0, 0.5], ["Pd", "8l", 0, 0.2468, 0.3574], ["P", "4j", 0.5, 0, 0.2954]], "relaxed_in": "r²SCAN", "starting_structure": "a calculated one from the Alexandria database"}, "ground_state": {"method": "r²SCAN", "program": "our DFT code", "energy_above_hull_meV_per_atom": 89, "magnetic_order": "none"}, "run_times": {"this_property": ["Our DFT code, r²SCAN single point with Bader charges (8 atoms, 800 k-points): 37 s on 4 vCPUs (Intel Xeon)."]}}